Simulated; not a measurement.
{"reaction": "Hf(NEt2)(OMe)3 → Hf(NEt2)(OMe)2 + OMe", "what": "Loss of OMe from (diethylamido)trimethoxohafnium as a radical, in the gas", "ligands": {"NEt2": "diethylamido", "OMe": "methoxo"}, "about": "Each species is calculated as one uncharged molecule in vacuum, in its lowest form found, whatever its form in a real solid, liquid or vapour. Molecules are chosen to fill series, and some have never been made.", "series": ["Loss of OMe from M(NEt2)(OMe)3 as a radical, in the gas", "Loss of X from Hf(NEt2)X3 as a radical, in the gas", "Loss of OMe from Hf(OMe)3Z as a radical, in the gas"], "method": {"program": "The DFT code, in Gaussian basis sets, with all electrons and scalar relativity (X2C).", "structures": "Shapes, conformers and spins were searched with the learned potential OrbMol-v2. The lowest few of each spin were then relaxed in PBE0-D3(BJ), which also gave the harmonic vibrations. That used x2c-TZVPPall on C and H, and the energies' basis on other atoms.", "energies": "Single points on those structures, each with a search for lower electronic states, in x2c-TZVPPall (quadruple zeta from K on) with added diffuse functions, and with no counterpoise correction. Open shells are unrestricted, and so is a singlet where that lowers it. Each species has the spin that is lowest in ωB97M-V, which is the main method. ωB97M(2) is a double hybrid. Its second-order term can fail badly for a partly filled d shell, above all in the first row.", "CCSD(T)": "On restricted Hartree–Fock orbitals, in x2c-TZVPPall, plus MP2's change on going to x2c-QZVPPall with added diffuse functions. Hf to Hg instead have cc-pwCVTZ-PP and cc-pwCVQZ-PP, with core potentials. The valence is correlated, with any shells just under it, and the rest is frozen. It isn't extrapolated to a complete basis.", "thermal_terms": "An ideal gas at 1 bar, of rigid rotors with PBE0-D3(BJ)'s unscaled harmonic vibrations. The entropy of modes under about 100 cm⁻¹ is damped by Grimme's formula. Only one conformer counts, so entropies and free energies of floppy molecules are rough. All the methods share these terms, and the spin–orbit shift.", "charges_and_bond_orders": "Intrinsic charges and spin populations come from the DFT code's own form of intrinsic atomic orbitals, and bond orders are Wiberg–Mayer indices in similar orbitals.", "spin_orbit_coupling": "Its shift is that of self-consistent two-component PBE0, in a triple-zeta basis with spin–orbit core potentials on heavy atoms. A light degenerate radical has its first-order lowering instead, and a free F, Cl or Br atom has its hydride's shift plus that lowering (an atom's from the DFT code's built-in PBE atom)."}, "check_against_measurements": "This reaction counts as unchecked, as the check had too few cases like it. On 30 measured transition metals' bond enthalpies (nearly all to F, Cl or methyl, and none of them to Zr or Hf), ωB97M-V is off by a mean of 18 kJ/mol (4.8%), and passes the marks that were set beforehand.", "check_of_the_search": "Of 139 random reactions that were searched again, with 2.5 times the effort and other random starts, 0 of 263 species and 2 of 32 saddles came out over 4 kJ/mol lower. The largest fall in a barrier was 41 kJ/mol (13%). The reaction enthalpies moved by a mean of 0.1 kJ/mol (0.04%). That leaves out 1 whose repeat hadn't ended.", "products_less_reactants": {"enthalpy_at_298_K_kJ_per_mol": {"ωB97M-V": 485.2, "PBE0-D3(BJ)": 463.7, "r²SCAN-D4": 459.8, "ωB97M(2)": 487.3, "CCSD(T)": 497.4}, "agreement": "The 5 values agree on its sign. They span 38 kJ/mol, or 8% of ωB97M-V's.", "its_parts_kJ_per_mol": {"ωB97M-V electronic energy": 498.5, "spin–orbit shift": -0.8, "PBE0-D3(BJ) zero-point energy": -12.8, "heating to 298 K": 0.4}, "PBE0-D3(BJ)_entropy_at_298_K_J_per_mol_K": 168, "ωB97M-V_Gibbs_energy_at_1_bar_kJ_per_mol": {"298 K": 435, "500 K": 398, "700 K": 360}, "D3(BJ)_dispersion's_part_of_PBE0's_value_kJ_per_mol": 10.0}, "the_broken_bond_in_PBE0-D3(BJ)": {"ligand": "OMe", "distances_Å": {"Hf–O": 1.922}, "bond_order": 0.95, "relaxed_force_constant_N_per_m": 379, "ligand's_intrinsic_charge_e": -0.4, "ligand's_Bader_charge_e": -0.68, "electronic_energy_to_part_the_unrelaxed_fragments_kJ_per_mol": 506, "their_relaxation_afterwards_kJ_per_mol": {"the rest": -26, "the ligand": -4}}, "ceilings_on_the_rate": {"method": "A rough ceiling, as no path was searched: the equilibrium constant, times the rate at which the two products would rejoin if every collision of hard spheres 5 Å across did so, and at most kT/h. A barrier to rejoining, a change of spin or the need to line up makes the real rate lower, perhaps by powers of ten. It's the forward rate alone, in the high-pressure limit, so a small molecule at a reactor's pressure can be far slower, and a surface far faster. The rates aren't checked against measurements, and an error of 10 kJ/mol changes one 8-fold at 300 °C. The methods share their entropies, whose error can be tenfold too, and isn't in the spread.", "200 °C": {"log10_of_the_rate_per_s": {"ωB97M-V": -34.6, "PBE0-D3(BJ)": -32.2, "r²SCAN-D4": -31.8, "ωB97M(2)": -34.9, "CCSD(T)": -36.0}, "spread_across_methods_in_powers_of_ten": 4.1, "in_ωB97M-V": {"set_by": "the products' parting", "ΔH_kJ_per_mol": 484, "log10_of_the_prefactor_of_exp(−ΔH/RT)_per_s": 18.8}}, "300 °C": {"log10_of_the_rate_per_s": {"ωB97M-V": -25.2, "PBE0-D3(BJ)": -23.2, "r²SCAN-D4": -22.9, "ωB97M(2)": -25.4, "CCSD(T)": -26.3}, "spread_across_methods_in_powers_of_ten": 3.4, "in_ωB97M-V": {"set_by": "the products' parting", "ΔH_kJ_per_mol": 483, "log10_of_the_prefactor_of_exp(−ΔH/RT)_per_s": 18.8}}, "400 °C": {"log10_of_the_rate_per_s": {"ωB97M-V": -18.6, "PBE0-D3(BJ)": -16.9, "r²SCAN-D4": -16.6, "ωB97M(2)": -18.7, "CCSD(T)": -19.5}, "spread_across_methods_in_powers_of_ten": 2.9, "in_ωB97M-V": {"set_by": "the products' parting", "ΔH_kJ_per_mol": 482, "log10_of_the_prefactor_of_exp(−ΔH/RT)_per_s": 18.8}}}, "species": [{"species": "Hf(NEt2)(OMe)3", "name": "(diethylamido)trimethoxohafnium", "formula": "C7H19HfNO3", "spin": "singlet", "starts_relaxed": {"by the learned potential": 48, "by DFT, until clearly higher": 2}, "in_PBE0-D3(BJ)": {"bonds_to_the_centre": [{"ligand": "NEt2", "count": 1, "distances_Å": {"Hf–N": 2.045}, "bond_order": 0.92, "relaxed_force_constant_N_per_m": 297, "ligand's_intrinsic_charge_e": -0.36}, {"ligand": "OMe", "count": 3, "distances_Å": {"Hf–O": 1.922}, "bond_order": 0.95, "relaxed_force_constant_N_per_m": 379, "ligand's_intrinsic_charge_e": -0.4}], "angles_degrees": {"N–Hf–O": [105, 110], "O–Hf–O": [109, 111, 112]}, "centre's_charge_e": {"intrinsic": 1.52, "Bader": 2.63}, "dipole_moment_D": 0.28, "highest_filled_level_eV": -5.85, "orbital_gap_eV": 5.61, "zero_point_energy_kJ_per_mol": 687.7, "entropy_at_298_K_J_per_mol_K": 627, "strongest_harmonic_infrared_bands_[cm⁻¹,km/mol]": [[1225, 1057], [1231, 330], [2964, 185], [2995, 205], [3001, 216]], "atoms_Å": "Hf 0.000 0.000 0.000; C -2.930 -1.704 -2.231; C -2.422 -1.706 -0.795; N -1.978 -0.412 -0.312; C -3.069 0.508 -0.081; C -2.611 1.790 0.587; H -3.798 -1.055 -2.353; H -3.225 -2.711 -2.535; H -2.148 -1.356 -2.910; H -3.213 -2.093 -0.134; H -1.591 -2.414 -0.721; H -3.579 0.766 -1.020; H -3.828 0.024 0.554; H -3.454 2.460 0.761; H -1.891 2.327 -0.038; H -2.143 1.586 1.554; C 0.349 0.401 3.248; O 0.347 0.229 1.876; H 0.693 1.407 3.514; H 1.016 -0.322 3.731; H -0.655 0.264 3.666; C 0.803 2.825 -1.503; O 0.504 1.604 -0.927; H 1.059 2.706 -2.561; H -0.051 3.510 -1.438; H 1.653 3.298 -0.999; C 1.802 -2.512 -1.117; O 0.932 -1.529 -0.676; H 2.447 -2.136 -1.919; H 1.243 -3.370 -1.506; H 2.442 -2.866 -0.301"}}, {"species": "Hf(NEt2)(OMe)2", "name": "(diethylamido)dimethoxohafnium", "formula": "C6H16HfNO2", "spin": "doublet", "⟨S²⟩_in_ωB97M-V": 0.752, "starts_relaxed": {"by the learned potential": 40, "by DFT, until clearly higher": 3}, "in_PBE0-D3(BJ)": {"bonds_to_the_centre": [{"ligand": "NEt2", "count": 1, "distances_Å": {"Hf–N": 2.03}, "bond_order": 1.0, "relaxed_force_constant_N_per_m": 306, "ligand's_intrinsic_charge_e": -0.34}, {"ligand": "OMe", "count": 2, "distances_Å": {"Hf–O": 1.913}, "bond_order": 1.02, "relaxed_force_constant_N_per_m": 389, "ligand's_intrinsic_charge_e": -0.37}], "angles_degrees": {"N–Hf–O": [115, 120], "O–Hf–O": [125]}, "centre's_charge_e": {"intrinsic": 1.07, "Bader": 1.99}, "centre's_intrinsic_spin_population": 1.04, "dipole_moment_D": 0.21, "highest_filled_level_eV": -4.26, "orbital_gap_eV": 3.12, "zero_point_energy_kJ_per_mol": 579.4, "entropy_at_298_K_J_per_mol_K": 561, "strongest_harmonic_infrared_bands_[cm⁻¹,km/mol]": [[1220, 587], [1232, 206], [1253, 191], [3007, 268], [3075, 137]], "atoms_Å": "Hf 0.000 0.000 0.000; C -0.511 3.843 0.998; C -1.310 2.566 0.778; N -0.898 1.781 -0.376; C -1.225 2.415 -1.632; C -0.912 1.541 -2.829; H -0.853 4.356 1.899; H -0.617 4.537 0.163; H 0.550 3.612 1.114; H -1.224 1.944 1.677; H -2.378 2.815 0.688; H -0.686 3.366 -1.741; H -2.296 2.671 -1.641; H -1.463 0.598 -2.785; H -1.186 2.049 -3.755; H 0.155 1.306 -2.880; C 0.599 -0.825 3.127; O 0.277 -0.376 1.855; H 1.470 -1.488 3.103; H -0.238 -1.378 3.564; H 0.831 0.018 3.785; C 0.992 -1.933 -2.477; O 0.563 -1.114 -1.445; H 2.076 -2.079 -2.432; H 0.747 -1.491 -3.449; H 0.512 -2.915 -2.419"}}, {"species": "OMe", "name": "methoxyl radical", "formula": "CH3O", "smiles": "C[O]", "spin": "doublet", "⟨S²⟩_in_ωB97M-V": 0.754}], "run_times": ["search over shapes, conformers and spins, with the learned potential OrbMol-v2, 3 runs (5 to 31 atoms): 16 to 467 s each on 4 vCPUs (AMD EPYC).", "PBE0-D3(BJ) relaxations and vibrations, in the DFT code, 2 runs (26 to 31 atoms): 651 to 708 s each on 16 vCPUs (AMD EPYC).", "single points in four functionals, with PBE0's charges and bond orders, in the DFT code, 2 runs (26 to 31 atoms): 185 to 279 s each on 16 vCPUs (AMD EPYC).", "PBE0-D3(BJ) relaxations and vibrations, in the DFT code (5 atoms): 26 s on 4 vCPUs (AMD EPYC).", "single points in four functionals, with PBE0's charges and bond orders, in the DFT code (5 atoms): 17 s on 4 vCPUs (AMD EPYC).", "PBE0 single points without and with spin–orbit coupling, in the DFT code (31 atoms): 28 s on 16 vCPUs (AMD EPYC).", "CCSD(T) in a triple-zeta basis, and MP2 in a quadruple-zeta one, in the DFT code (31 atoms): 55 s on one H200.", "PBE0 single points without and with spin–orbit coupling, in the DFT code (26 atoms): 193 s on 8 vCPUs (AMD EPYC).", "CCSD(T) in a triple-zeta basis, and MP2 in a quadruple-zeta one, in the DFT code (26 atoms): 141 s on one H100.", "PBE0 single points without and with spin–orbit coupling, in the DFT code (5 atoms): 7 s on 4 vCPUs (AMD EPYC).", "CCSD(T) in a triple-zeta basis, and MP2 in a quadruple-zeta one, in the DFT code (5 atoms): 16 s on 4 vCPUs (AMD EPYC).", "PBE0-D3(BJ) single points of the two unrelaxed fragments, in the DFT code (26 atoms): 38 s on 8 vCPUs (AMD EPYC)."]}